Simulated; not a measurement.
{"formula": "Ba4AuTe3", "space_group": "Pmmm", "property": "magnetic ground state among collinear orders", "method": {"name": "r²SCAN+rVV10", "program": "dft", "known_error": "On metals with no moment on V to Ni or in an f shell in our tests, it told rightly whether a magnet has a net moment or is an antiferromagnet in 4 of 7, gave moments to 7 of 18 that have no magnetic order, and made weak magnets' moments several times too large. Its competing phases and elements may have used any of our builds. Put on one zero, their energies agreed within 0.13 meV per atom in nine of ten, but about one magnetic run in fifty ended in another state."}, "notes": ["The moments are spins alone, and a site's is that within a sphere whose radius is about 0.4 of its atom's shortest bond.", "A label such as Ba1 counts that element's sites, in the structure's order.", "The values with spin–orbit coupling rest on a further run, with no atom moved and the spins started along c. All the others leave it out.", "The polarisation is averaged over about 0.1 eV."], "caution": "Some of these results are doubtful; see the notes after them.", "structure": {"cell": {"a": 4.893, "b": 6.953, "c": 9.825}, "sites": [["Ba", "1a", 0, 0, 0], ["Ba", "1c", 0, 0, 0.5], ["Ba", "2t", 0.5, 0.5, 0.2432], ["Au", "1e", 0, 0.5, 0], ["Te", "1g", 0, 0.5, 0.5], ["Te", "2s", 0.5, 0, 0.2493]], "relaxed_in": "r²SCAN+rVV10", "starting_structure": "a calculated one from the Open Quantum Materials Database"}, "values": {"magnetic_order": "ferromagnetic", "kind_of_order_is_decided_in_this_method": false, "net_moment_μB_per_formula_unit": 0.84, "magnetisation_T": 0.029, "site_moments_μB": {"Ba1": 0.07, "Ba3": 0.05, "Au": 0.09}, "spin_polarisation_at_fermi_level_percent": 47, "with_spin_orbit": {"net_spin_moment_μB_per_formula_unit": 0.2}, "without_it_on_the_same_k_points": {"net_spin_moment_μB_per_formula_unit": 0.99}, "list_of_orders": [{"order": "parallel spins", "energy_meV_per_magnetic_atom": 0}, {"order": "no moments", "energy_meV_per_magnetic_atom": 18.1}]}, "ground_state": {"method": "r²SCAN+rVV10", "program": "dft", "energy_above_hull_meV_per_atom": 93}, "notes_on_the_results": {"notes": ["By their coarse meshes of k-points, the list's energies can be several meV off.", "The crystal's relaxation began in space group Pm with 8 atoms in the primitive cell, and ended within 0.03 Å of the higher symmetry of space group Pmmm.", "The magnetic order is undecided, since no order with opposed spins was tried. The values are for parallel spins. DFT often gives a metal weak moments that the real one lacks, so this one's may not be real.", "This is the lowest state found from two collinear starts. The list's distances and energies, per Au, are from rougher runs with fewer k-points, on the structure relaxed from parallel spins. With the two compared states relaxed and with the full k-points, the best other state lies 10.5 meV per Au higher. Most of the moment lies outside the spheres of the atoms that count as magnetic, so these energies aren't couplings between those atoms' spins.", "It isn't a half-metal: the minority spin has a gap of 2.00 eV, but the Fermi level lies 0.19 eV above it."]}}